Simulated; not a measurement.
{"series": "A free film of a compound in the phase polar orthorhombic (Pca2₁) with (111) faces, 5 layers of cations thick, at its crystal's own lattice, bare", "what_changes": "the compound", "about": "These values are gathered from the members' own records, and the series may have further members that aren't given here. A pair of members is compared in the methods that have both. The methods disagree on it if two put it in opposite orders, each by more than any stated margin, and it's otherwise too close to tell if one is within that margin. Signs are counted likewise. A percentage is null where the mean size is within the margin. Agreement between methods doesn't show that they're right.", "quantities": [{"quantity": "the film's energy over the compound's usual crystal, in meV per cation", "methods_and_checks": ["Single points, in VASP unless another code is named, on r²SCAN+rVV10 structures that the learned potential PET-MAD searched, at 0 K with static nuclei. One-shot HSE06 is HSE06's energy and levels on r²SCAN+rVV10's orbitals, without self-consistency. r²SCAN+rVV10's bare surface energies, as means over Wulff shapes, against 17 measured on oxides, nearly all by calorimetry on powders: 28% off on average (our mark is 25%), and 7 are too large in size; the changes between them are 79% off (mark 50%), and 37 of 49 go the right way. This missed our marks. The measurements disagree too: monoclinic ZrO2 has 3.45 J/m² by its heat of solution (Radha et al., 2009), and 1.93 by that of adsorbing water (Drazin and Castro, 2015). r²SCAN+rVV10's shifts of the outer atoms, against 18 from diffraction on TiO2, Al2O3, MgO and ZnO: 64% off on average (our mark is 40%), and 12 are too large in size; 16 of 18 have the right sign. This missed our marks. A search with twice the effort, from another seed, found a lower form, by over 0.02 J/m², in 0 of 40 bare films that keep their phase. The largest gain was 0.00 J/m², or 0% of their mean surface energy. The records give the forms so found, but a film with no such start may have missed as much."], "members": [{"member": "HfO2", "note": "Its faces have over 11 μC/cm² of uncancelled charge.", "r²SCAN+rVV10": 539.1, "r²SCAN": 482.7, "PBEsol": 458.7, "LDA": 516.4, "one-shot HSE06": 452.2}, {"member": "ZrO2", "note": "Its faces have over 11 μC/cm² of uncancelled charge.", "r²SCAN+rVV10": 488.6, "r²SCAN": 435.1, "PBEsol": 421.0, "LDA": 478.2, "one-shot HSE06": 418.1}, {"member": "Hf0.5Zr0.5O2", "note": "Its faces have over 11 μC/cm² of uncancelled charge.", "r²SCAN+rVV10": 509.6, "r²SCAN": 455.1, "PBEsol": 437.7, "LDA": 493.8, "one-shot HSE06": 433.1}], "agreement": {"margin": 3.0, "all methods": {"on_each_member's_sign": {"agree": 3, "disagree": 0}, "on_each_pair's_order": {"agree": 3, "disagree": 0}}, "r²SCAN against r²SCAN+rVV10": {"on_each_member's_sign": {"agree": 3, "disagree": 0}, "on_each_pair's_order": {"agree": 3, "disagree": 0}, "mean_difference": -54.8, "mean_absolute_difference_as_percent_of_the_mean_size": 10.7, "mean_absolute_difference_in_changes_between_members_as_percent_of_their_mean_size": 5.7}, "PBEsol against r²SCAN+rVV10": {"on_each_member's_sign": {"agree": 3, "disagree": 0}, "on_each_pair's_order": {"agree": 3, "disagree": 0}, "mean_difference": -73.3, "mean_absolute_difference_as_percent_of_the_mean_size": 14.3, "mean_absolute_difference_in_changes_between_members_as_percent_of_their_mean_size": 25.3}, "LDA against r²SCAN+rVV10": {"on_each_member's_sign": {"agree": 3, "disagree": 0}, "on_each_pair's_order": {"agree": 3, "disagree": 0}, "mean_difference": -16.3, "mean_absolute_difference_as_percent_of_the_mean_size": 3.2, "mean_absolute_difference_in_changes_between_members_as_percent_of_their_mean_size": 24.4}, "one-shot HSE06 against r²SCAN+rVV10": {"on_each_member's_sign": {"agree": 3, "disagree": 0}, "on_each_pair's_order": {"agree": 3, "disagree": 0}, "mean_difference": -78.0, "mean_absolute_difference_as_percent_of_the_mean_size": 15.2, "mean_absolute_difference_in_changes_between_members_as_percent_of_their_mean_size": 32.5}}}, {"quantity": "the film's gap, in eV", "methods_and_checks": ["Single points, in VASP unless another code is named, on r²SCAN+rVV10 structures that the learned potential PET-MAD searched, at 0 K with static nuclei. One-shot HSE06 is HSE06's energy and levels on r²SCAN+rVV10's orbitals, without self-consistency. The crystals' ionisation energies in HSE06, one-shot or self-consistent, against 9 from photoemission on oxides and GaN: 7% off on average (our mark is 10%), and 3 are too large in size; the changes between them are 71% off (mark 50%), and 24 of 27 go the right way. This missed our marks. A search with twice the effort, from another seed, found a lower form, by over 0.02 J/m², in 0 of 40 bare films that keep their phase. The largest gain was 0.00 J/m², or 0% of their mean surface energy. The records give the forms so found, but a film with no such start may have missed as much. One-shot gaps are wider than self-consistent ones by 10% in TiO2, 32% in CeO2, and within 5% of them in our other compounds that had both."], "members": [{"member": "HfO2", "note": "Its faces have over 11 μC/cm² of uncancelled charge.", "r²SCAN+rVV10": 2.82, "one-shot HSE06": 3.99}, {"member": "ZrO2", "note": "Its faces have over 11 μC/cm² of uncancelled charge.", "r²SCAN+rVV10": 2.89, "one-shot HSE06": 4.1}, {"member": "Hf0.5Zr0.5O2", "note": "Its faces have over 11 μC/cm² of uncancelled charge.", "r²SCAN+rVV10": 2.81, "one-shot HSE06": 4.02}], "agreement": {"margin": 0.05, "one-shot HSE06 against r²SCAN+rVV10": {"on_each_member's_sign": {"agree": 3, "disagree": 0}, "on_each_pair's_order": {"agree": 2, "disagree": 0, "too_close_to_tell": 1}, "mean_difference": 1.2, "mean_absolute_difference_as_percent_of_the_mean_size": 42.1, "mean_absolute_difference_in_changes_between_members_as_percent_of_their_mean_size": 50.0}}}, {"quantity": "the vacuum's level beside the polarisation's negative face, over that beside its positive one, in eV", "methods_and_checks": ["Single points, in VASP unless another code is named, on r²SCAN+rVV10 structures that the learned potential PET-MAD searched, at 0 K with static nuclei. One-shot HSE06 is HSE06's energy and levels on r²SCAN+rVV10's orbitals, without self-consistency. It hasn't been checked against measurements. A search with twice the effort, from another seed, found a lower form, by over 0.02 J/m², in 0 of 40 bare films that keep their phase. The largest gain was 0.00 J/m², or 0% of their mean surface energy. The records give the forms so found, but a film with no such start may have missed as much."], "members": [{"member": "HfO2", "note": "Its faces have over 11 μC/cm² of uncancelled charge.", "r²SCAN+rVV10": 2.23, "r²SCAN": 2.24, "PBEsol": 2.02, "LDA": 2.02}, {"member": "ZrO2", "note": "Its faces have over 11 μC/cm² of uncancelled charge.", "r²SCAN+rVV10": 1.44, "r²SCAN": 1.44, "PBEsol": 1.31, "LDA": 1.32}, {"member": "Hf0.5Zr0.5O2", "note": "Its faces have over 11 μC/cm² of uncancelled charge.", "r²SCAN+rVV10": 1.9, "r²SCAN": 1.91, "PBEsol": 1.73, "LDA": 1.74}], "agreement": {"margin": 0.05, "all methods": {"on_each_member's_sign": {"agree": 3, "disagree": 0}, "on_each_pair's_order": {"agree": 3, "disagree": 0}}, "r²SCAN against r²SCAN+rVV10": {"on_each_member's_sign": {"agree": 3, "disagree": 0}, "on_each_pair's_order": {"agree": 3, "disagree": 0}, "mean_difference": 0.00667, "mean_absolute_difference_as_percent_of_the_mean_size": 0.4, "mean_absolute_difference_in_changes_between_members_as_percent_of_their_mean_size": 1.3}, "PBEsol against r²SCAN+rVV10": {"on_each_member's_sign": {"agree": 3, "disagree": 0}, "on_each_pair's_order": {"agree": 3, "disagree": 0}, "mean_difference": -0.17, "mean_absolute_difference_as_percent_of_the_mean_size": 9.2, "mean_absolute_difference_in_changes_between_members_as_percent_of_their_mean_size": 10.1}, "LDA against r²SCAN+rVV10": {"on_each_member's_sign": {"agree": 3, "disagree": 0}, "on_each_pair's_order": {"agree": 3, "disagree": 0}, "mean_difference": -0.163, "mean_absolute_difference_as_percent_of_the_mean_size": 8.8, "mean_absolute_difference_in_changes_between_members_as_percent_of_their_mean_size": 11.4}}}, {"quantity": "the polar shift in the film's middle, as a percentage of the crystal's", "methods_and_checks": ["Single points, in VASP unless another code is named, on r²SCAN+rVV10 structures that the learned potential PET-MAD searched, at 0 K with static nuclei. One-shot HSE06 is HSE06's energy and levels on r²SCAN+rVV10's orbitals, without self-consistency. It hasn't been checked against measurements. A search with twice the effort, from another seed, found a lower form, by over 0.02 J/m², in 0 of 40 bare films that keep their phase. The largest gain was 0.00 J/m², or 0% of their mean surface energy. The records give the forms so found, but a film with no such start may have missed as much."], "members": [{"member": "HfO2", "note": "Its faces have over 11 μC/cm² of uncancelled charge.", "r²SCAN+rVV10": 75.0}, {"member": "ZrO2", "note": "Its faces have over 11 μC/cm² of uncancelled charge.", "r²SCAN+rVV10": 74.0}, {"member": "Hf0.5Zr0.5O2", "note": "Its faces have over 11 μC/cm² of uncancelled charge.", "r²SCAN+rVV10": 75.0}]}]}